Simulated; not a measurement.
{"formula": "Fe9Ti7O24", "space_group": "P1", "property": "effective masses", "method": {"name": "r²SCAN+U without spin–orbit coupling or phonons, as the bare bands' conductivity masses, averaged over each edge's carriers at 300 K", "program": "The DFT code and BoltzTraP2 26.3.1"}, "notes": ["A carrier's mass is the harmonic mean over directions.", "The distance to the next band is the least at one k-point, among the states within 0.1 eV of the edge.", "A density-of-states mass is that of one band with both spins which would hold as many carriers.", "The moments are held in their order, which a real crystal may have lost at 300 K. Another order, even of nearly the same energy, can halve or double a heavy mass.", "Values are capped at 50 mₑ. A heavier mass is only rough, and the interpolation's noise can make it far too light.", "The calculated cell is nearly 4 copies of a smaller one. That folds the bands, so the next band can be the same one, brought from another wavevector.", "These masses can depend strongly on the U, and with the same U two codes differed by a quarter in one of our tests. Real carriers in such a crystal may hop as small polarons, which are left out.", "The remaining notes are on the crystal's structure and ground state.", "In our tests on oxides, the gap in r²SCAN with a U missed measured ones by 0.5 eV on average, and was about as often too wide as too narrow.", "r²SCAN+U can choose the wrong magnetic order, or give one to a crystal that really has none."], "caution": "Some of these results are doubtful; see the notes after them.", "values": {"electron_mass_mₑ": "over 50", "electron_masses_by_direction_mₑ": {"at 3° from [101]": 49, "at 14° from [10−1]": "over 50", "at 11° from the normal to the ac plane": "over 50"}, "electron_density_of_states_mass_mₑ": 14, "effective_density_of_conduction_states_at_300_K_per_cm3": 1.3e+21, "distance_to_the_next_conduction_band_of_its_spin_eV": 0.05, "distance_to_the_conduction_bottom_of_the_other_spin_eV": 0.46, "hole_mass_mₑ": 32, "hole_masses_by_direction_mₑ": {"at 4° from b": 19, "at 2° from the normal to the ab plane": 34, "at 2° from a": "over 50"}, "hole_density_of_states_mass_mₑ": 9.0, "effective_density_of_valence_states_at_300_K_per_cm3": 6.8e+20, "distance_to_the_next_valence_band_of_its_spin_eV": 0.02, "distance_to_the_valence_top_of_the_other_spin_eV": 1.09}, "structure": {"cell": {"a": 7.497, "b": 7.541, "c": 8.828, "alpha": 67.05, "beta": 67.07, "gamma": 85.36}, "sites": [["Fe", "1a", 0, 0, 0], ["Fe", "1a", -0.0029, 0.4945, 1.0064], ["Fe", "1a", 0.1786, 0.1866, 0.2116], ["Fe", "1a", 0.2516, 0.2485, 0.5006], ["Fe", "1a", 0.4335, 0.9304, 0.7158], ["Fe", "1a", 0.4955, 0.0006, 0.002], ["Fe", "1a", 0.6861, 0.6862, 0.2099], ["Fe", "1a", 0.7466, 0.7494, 0.5098], ["Fe", "1a", 0.936, 0.4254, 0.7182], ["Ti", "1a", 0.1777, 0.6939, 0.213], ["Ti", "1a", 0.246, 0.7449, 0.5044], ["Ti", "1a", 0.4377, 0.4327, 0.7146], ["Ti", "1a", 0.4951, 0.4988, 0.0085], ["Ti", "1a", 0.6864, 0.1817, 0.2105], ["Ti", "1a", 0.7471, 0.2473, 0.5038], ["Ti", "1a", 0.9383, 0.9351, 0.7119], ["O", "1a", -0.0005, 0.1666, 0.4593], ["O", "1a", 0.0208, 0.1574, 0.7578], ["O", "1a", 0.166, 0.5342, 0.4439], ["O", "1a", 0.1789, 0.5134, 0.7618], ["O", "1a", 0.1868, 0.5091, 0.1106], ["O", "1a", 0.2348, 0.9293, 0.6006], ["O", "1a", 0.2587, 0.9185, 0.9708], ["O", "1a", 0.2597, 0.9014, 0.2765], ["O", "1a", 0.4102, 0.2851, 0.951], ["O", "1a", 0.4329, 0.2681, 0.2515], ["O", "1a", 0.4471, 0.2487, 0.6185], ["O", "1a", 0.4869, 0.6768, 0.1087], ["O", "1a", 0.4991, 0.6673, 0.4724], ["O", "1a", 0.5123, 0.6533, 0.7768], ["O", "1a", 0.664, 0.0354, 0.4426], ["O", "1a", 0.6887, 0.0144, 0.7465], ["O", "1a", 0.6892, 0.0058, 0.109], ["O", "1a", 0.7332, 0.428, 0.6064], ["O", "1a", 0.7498, 0.4254, 0.9676], ["O", "1a", 0.7723, 0.4036, 0.268], ["O", "1a", 0.924, 0.7683, 0.9415], ["O", "1a", 0.9247, 0.7641, 0.2523], ["O", "1a", 0.9421, 0.7454, 0.6175], ["O", "1a", 0.9836, 0.1968, 0.0956]], "relaxed_in": "r²SCAN+U (U = 2.5 eV on Fe and 1.4 eV on Ti)", "starting_structure": "a calculated one from the Materials Project"}, "ground_state": {"method": "r²SCAN+U", "program": "dft", "energy_above_hull_meV_per_atom": 9, "magnetic_order": "ferrimagnetic", "kind_of_order_is_decided_in_this_method": false}, "notes_on_the_results": {"notes": ["Electrons: 49.2 mₑ at 3° from [101], 100 at 14° from [10−1] and 220 at 11° from the normal to the ac plane, with a harmonic mean of 86. Their density-of-states mass, that of one band with both spins which would hold as many carriers as all their valleys do, is 14.1 mₑ. At the edge's own wavevector, the next band of its spin lies 0.11 eV higher. Among the states within 0.1 eV of the edge, that vertical distance falls to about 0.05 eV. The other spin's edge lies about 0.46 eV higher.", "Holes: 19.2 mₑ at 4° from b, 33.6 at 2° from the normal to the ab plane and 92 at 2° from a, with a harmonic mean of 32.4. Their density-of-states mass, that of one band with both spins which would hold as many carriers as all their valleys do, is 9.03 mₑ. At the edge's own wavevector, the next band of its spin lies 0.11 eV lower. Among the states within 0.1 eV of the edge, that vertical distance falls to about 0.02 eV. The other spin's edge lies about 1.09 eV lower.", "The remaining notes are on the crystal's structure and ground state.", "The magnetic order is undecided, since the lowest states are too close to rank with confidence.", "The gap depends on the order: in r²SCAN+U and on the same k-points, another state, with opposed spins and no net moment, has a gap that is 0.05 eV wider."], "on_the_method": {"known_error": "We have no test on magnets or on bands as narrow as its electrons' and holes', whose masses depend strongly on the functional and the U, and whose real carriers often hop as small polarons."}}, "run_times": {"this_property": ["r²SCAN+U single point with band energies, 7 runs (40 atoms, 100 k-points, spin-polarised): from 2.0 min (bands at 1 k-point) to 12 min (bands at 160 k-points) on 16 vCPUs (Intel Xeon), summing to 49 min.", "BoltzTraP2, band interpolation and Boltzmann transport (40 atoms, 12 bands, 144 irreducible k-points): 4 s on 4 vCPUs (Intel Xeon).", "Together these used 13 vCPU-hours."]}}